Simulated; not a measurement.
{"formula": "CaBiSbO6", "space_group": "P-31c", "property": "band gap", "method": {"name": "HSE06, without phonons or spin–orbit coupling, but for the values that name the coupling", "program": "dft", "known_error": "In our tests on 31 oxides and halides of Zn, Cd, Ga, In, Ge, Sn or Sb, HSE06's gap was nearly always narrower than the measured one, by 0.55 eV on average."}, "notes": ["HSE06's band edges were sought on its k-mesh, at points where the ground state's bands lie at or near their edges, and where its own levels pointed to a narrower gap. So a place that symmetry doesn't fix is usually taken from those bands, and is only rough.", "The change that spin–orbit coupling makes to the gap is from HSE06 made self-consistent with it.", "Coordinates of k are in the reciprocal axes of the conventional cell."], "values": {"band_gap_eV": 3.27, "gap_type": "indirect", "valence_top_at": "near k = (0.66, −0.32, 0.49)", "conduction_bottom_at": "Γ", "least_direct_gap_eV": 3.42, "least_direct_gap_at": "Γ", "band_gap_with_spin_orbit_eV": 3.3, "least_direct_gap_with_spin_orbit_eV": 3.45}, "structure": {"cell": {"a": 5.399, "c": 10.014}, "sites": [["Ca", "2b", 0, 0, 0], ["Bi", "2c", "1/3", "2/3", 0.25], ["Sb", "2d", "2/3", "1/3", 0.25], ["O", "12i", 0.0154, 0.3719, 0.6386]], "relaxed_in": "r²SCAN", "starting_structure": "a calculated one from the Alexandria database"}, "ground_state": {"method": "r²SCAN", "program": "dft", "energy_above_hull_meV_per_atom": 40, "band_gap_eV": 2.21, "band_gap_with_spin_orbit_eV": 2.23, "magnetic_order": "none"}, "run_times": {"this_property": ["HSE06 single point with band energies, 2 runs (18 atoms): 18 s (18 k-points, bands at 1 k-point) and 29 s (48 k-points, bands at 3 k-points) on 16 vCPUs (AMD EPYC).", "HSE06+SOC single point with band energies (18 atoms, 18 k-points, bands at 1 k-point): 2.1 min on 16 vCPUs (AMD EPYC).", "Together these used 47 vCPU-minutes."]}}